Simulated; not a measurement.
{"formula": "La8Ir3PtAu4", "space_group": "R-3m", "property": "Mössbauer parameters", "of": {"nucleus": "197Au"}, "method": {"name": "r²SCAN", "program": "dft", "known_error": "Those of linear gold(I) were 11 to 38% too small, and those of square-planar gold(III) up to 1.9 mm/s off, most of all where the measured one is near zero."}, "notes": ["Spin–orbit coupling is left out, which can move the gradients at and beside Ir, Pt and Au. In our tests it moved some heavy elements' by next to nothing, and Bi's in Bi₂Se₃ by over half.", "The line was fitted to shifts from −1.47 to +2.45 mm/s, so one outside that range may be further off."], "caution": "Some of these results are doubtful; see the notes after them.", "values": {"sites": {"Au1": {"isomer_shift_mm_per_s": null, "quadrupole_splitting_mm_per_s": 0.24}, "Au2": {"isomer_shift_mm_per_s": null, "quadrupole_splitting_mm_per_s": 0.23, "Vzz_1e21_V_per_m2": 2.2, "asymmetry": 0.13, "Vzz_axis": "at 46° to its shortest bond (to La)"}}}, "structure": {"cell": {"a": 8.506, "c": 21.552}, "sites": [["La", "6c", 0, 0, 0.2399], ["La", "18h", 0.1632, 0.8368, 0.0929], ["Ir", "9d", 0.5, 0, 0.5], ["Pt", "3b", 0, 0, 0.5], ["Au", "3a", 0, 0, 0], ["Au", "9e", 0.5, 0, 0]], "relaxed_in": "r²SCAN", "starting_structure": "a calculated one from the Alexandria database"}, "ground_state": {"method": "r²SCAN", "program": "dft", "energy_above_hull_meV_per_atom": 33, "magnetic_order": "none"}, "notes_on_the_results": {"notes": ["The parameters are for atoms at rest. Velocities are for the γ ray of 77.3 keV. The splitting has the sign of eQVzz, for the ground level's tabulated quadrupole moment Q of +547 mb (Stone, IAEA, INDC(NDS)-0833, 2021). A site's number counts its element's sites in the structure's order.", "At Au1 the isomer shift comes out as +9.21 mm/s.", "At Au1, a coarser mesh of k-points changes the quadrupole splitting by 0.08 mm/s.", "So its gradient, in 10²¹ V/m², isn't given as a value: Vzz = +2.23 along c and η = 0.", "At Au2 the isomer shift comes out as +8.90 mm/s.", "At Au2, a coarser mesh of k-points changes the quadrupole splitting by 0.05 mm/s.", "By Löwdin's projections in the DFT code, Au1's d orbitals hold 9.63 electrons, and dxy + dx²−y² − (dxz + dyz)/2 − dz² is +0.03, with z along the axis of Vzz; Au2's d orbitals hold 9.66 electrons, and dxy + dx²−y² − (dxz + dyz)/2 − dz² is +0.02, with z along the axis of Vzz. These counts move charge from anions to cations, so they compare only between sites with like neighbours, and to about 0.03 electron. A positive imbalance makes Vzz more positive, but uneven p orbitals, which aren't counted, often outweigh it.", "The isomer shift is against a source in Pt, from the density at the nucleus by a straight line that is fitted to the measured shifts of 12 sites. It misses those by nearly a fifth of their range, so the shift isn't given as a value."]}, "run_times": {"this_property": ["r²SCAN single point with electric field gradients (16 atoms, 432 k-points): 2.5 min on 4 vCPUs (Intel Xeon).", "r²SCAN single point with electric field gradients on a coarser k-mesh as a check (16 atoms, 6×6×6 k-mesh): 42 s on 4 vCPUs (Intel Xeon).", "r²SCAN single point (16 atoms, 8×8×8 k-mesh): 42 s on 16 vCPUs (AMD EPYC).", "Together these used 24 vCPU-minutes."]}}